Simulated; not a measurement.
{"formula": "Hf4GaN2", "space_group": "Cmcm", "property": "electric field gradients and quadrupole couplings", "method": {"name": "r²SCAN", "program": "dft", "known_error": "In our tests on 74 crystals, 83 quadrupole couplings of various elements lay typically 10% from the measured ones, and within 25% four times in five, though small ones can be far off."}, "notes": ["The gradients are for atoms at rest. Vzz is the tensor's principal value of largest size. A coupling is the size of eQVzz/h, for the isotope's tabulated quadrupole moment Q (Stone, IAEA, INDC(NDS)-0833, 2021). A site's number counts its element's sites in the structure's order.", "Spin–orbit coupling is left out, which can move the gradients at and beside Hf. In our tests it moved some heavy elements' by next to nothing, and Bi's in Bi₂Se₃ by over half."], "caution": "Some of these results are doubtful; see the notes after them.", "structure": {"cell": {"a": 3.334, "b": 11.041, "c": 11.367}, "sites": [["Hf", "4a", 0, 0, 0], ["Hf", "4c", 0, 0.4208, 0.25], ["Hf", "8f", 0, 0.2626, 0.6069], ["Ga", "4c", 0, 0.108, 0.25], ["N", "8f", 0, 0.3668, 0.0617]], "relaxed_in": "r²SCAN", "starting_structure": "a calculated one from the Alexandria database"}, "values": {"sites": {"Hf1": {"Vzz_1e21_V_per_m2": 10.2, "asymmetry": 0.16, "isotope": "177Hf", "quadrupole_coupling_size_MHz": 835, "highest_NQR_line_MHz": 178}, "Hf2": {"Vzz_1e21_V_per_m2": 19.7, "asymmetry": 0.02, "isotope": "177Hf", "quadrupole_coupling_size_MHz": 1606, "highest_NQR_line_MHz": 344}, "Hf3": {"Vzz_1e21_V_per_m2": -13.0, "asymmetry": 0.32, "isotope": "177Hf", "quadrupole_coupling_size_MHz": 1060, "highest_NQR_line_MHz": 225}, "Ga": {"Vzz_1e21_V_per_m2": 2.73, "asymmetry": 0.72, "Vzz_axis": "along a", "isotope": "69Ga", "quadrupole_coupling_size_MHz": 11.3, "highest_NQR_line_MHz": 6.1}, "N": {"Vzz_1e21_V_per_m2": -1.32, "asymmetry": 0.77, "isotope": "14N", "quadrupole_coupling_size_MHz": 0.65, "highest_NQR_line_MHz": 0.614}}}, "ground_state": {"method": "r²SCAN", "program": "dft", "energy_above_hull_meV_per_atom": 51, "magnetic_order": "none"}, "notes_on_the_results": {"notes": ["By Löwdin's projections, Ga's p orbital along the axis of Vzz holds 0.81 electrons, and the two across it 0.94 each on average. These counts move charge from anions to cations, so they compare only between sites with like neighbours, and to about 0.03 electron. In our tests an imbalance of under 0.2 electron followed the gradient poorly.", "At Hf1, Hf2, Hf3 and N, a coarser mesh of k-points may change the gradient by up to a quarter, or by 0.04 × 10²¹ V/m² where it is small."]}, "run_times": {"this_property": ["r²SCAN single point with electric field gradients, 2 runs (14 atoms): 24 s (450 k-points) and 31 s (882 k-points) on 16 vCPUs (AMD EPYC).", "r²SCAN single point (14 atoms, 450 k-points): 27 s on 16 vCPUs (AMD EPYC).", "Together these used 22 vCPU-minutes."]}}